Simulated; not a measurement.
{"material": "Pd(111) on BN(0001) (layered boron nitride structure)", "family": "metal films on covalent crystals", "design": {"metal": "Pd(111)", "substrate": "hBN(0001)"}, "interface": "Pd(111) on BN(0001) (layered boron nitride structure)", "metal_structure": "fcc", "model": "A clean film on a clean face, at 0 K. It is strained to a common cell with at least six of its atoms to a layer, and never to a smaller one or a multiple of that, even where the two lattices match, so it usually meets the face at many different sites. The work of adhesion is the work to part them, or twice the metal's surface energy if that is less. The contact angle follows from it by the Young–Dupré equation.", "method": "r²SCAN+rVV10 with PAW at 450 eV, in the DFT code. The learned potential PET-MAD searched for the face's reconstruction and the film's placing, and DFT relaxed the lowest that it found, with the ceramic's lower half held and the film's outer layers rigid. There is no dipole correction. Each material's crystal and surface energy, and an insulator's band edges, were calculated once beforehand, and aren't among this design's timed runs.", "check_against_measurements": {"summary": "This method failed its check. The work of adhesion was compared with published wetting, mostly read at second hand. Nearly all is of liquid drops, whose works were divided by 0.78, the median ratio of the liquids' measured tensions to the calculated surface energies. On 27 pairs, changes were 0.65 J/m² off, where 0.45 was allowed and predicting none gives 0.61, and the values were 0.7 J/m² too high on average, perhaps because the measured faces were oxidised. Changes of metal on one crystal were 0.44 off, against 0.70, and changes of crystal 0.92, against 0.36. The angle was not scored, and the height and the barrier are unchecked. Only six of the listed crystals were compared, and no film of Sb, Bi or a compound.", "properties": {}}, "caution": "Some of these results are doubtful; see the notes after them.", "work_of_adhesion_J_per_m2": 0.63, "work_to_part_J_per_m2": 0.63, "work_to_part_before_sides_relax_J_per_m2": 0.65, "work_to_part_by_PET_MAD_J_per_m2": 0.34, "given_back_as_sides_relax_J_per_m2": {"film": 0.0, "ceramic": 0.02}, "contact_angle_degrees": 132, "metal_surface_energy_J_per_m2": 1.89, "ceramic_surface_energy_mean_of_both_faces_J_per_m2": 0.2, "first_layer_above_highest_ceramic_atom_angstrom": 2.92, "first_layer_to_nearest_ceramic_atom": {"Pd–B": {"least_angstrom": 2.98, "mean_angstrom": 3.09, "film_atoms": 7, "film_atoms_near_the_least": 7, "near_means_within_angstrom": 0.35}, "Pd–N": {"least_angstrom": 2.9, "mean_angstrom": 3.09, "film_atoms": 7, "film_atoms_near_the_least": 7, "near_means_within_angstrom": 0.35}}, "in_the_top_angstrom_of_a_cell_of_the_bare_face": "1 N and 1 B", "area_angstrom2": 48.7, "film_principal_strains": [0.0303, 0.0303], "angle_as_laid_between_film_shortest_in_plane_bond_and_face_shortest_repeat_degrees": 19.1, "k_mesh": [4, 4, 1], "electron_barrier_with_HSE06_edges_eV": 3.45, "ceramic_HSE06_gap_on_its_mesh_eV": 5.73, "barrier_range_over_the_middle_atoms_eV": 0.12, "barrier_definition": "The bulk's HSE06 conduction edge, lined up on the electrostatic potential at the slab's middle atoms, less the slab's r²SCAN+rVV10 Fermi level. The range is the span of those atoms' line-ups. That span is between single sites of a thin, relaxed slab, and isn't the mean's error. In 173 test designs the innermost atoms alone moved the mean by at most about 0.25 eV.", "bulk_HSE06_and_r2SCAN_edges_seconds_on_16_CPUs": 17, "structure_relaxed_by_PET_MAD": {"cell_angstrom": [[7.502, 0.0, 0.0], [-3.751, 6.497, 0.0], [0.0, 0.0, 31.11]], "elements": ["B", "B", "B", "B", "B", "B", "B", "B", "B", "N", "N", "N", "N", "N", "N", "N", "N", "N", "B", "B", "B", "B", "B", "B", "B", "B", "B", "N", "N", "N", "N", "N", "N", "N", "N", "N", "B", "B", "B", "B", "B", "B", "B", "B", "B", "N", "N", "N", "N", "N", "N", "N", "N", "N", "B", "B", "B", "B", "B", "B", "B", "B", "B", "N", "N", "N", "N", "N", "N", "N", "N", "N", "Pd", "Pd", "Pd", "Pd", "Pd", "Pd", "Pd", "Pd", "Pd", "Pd", "Pd", "Pd", "Pd", "Pd", "Pd", "Pd", "Pd", "Pd", "Pd", "Pd", "Pd", "Pd", "Pd", "Pd", "Pd", "Pd", "Pd", "Pd"], "positions_angstrom": [[1.26, 0.726, 5.502], [0.01, 2.892, 5.502], [-1.24, 5.057, 5.502], [3.761, 0.726, 5.502], [2.511, 2.892, 5.502], [1.26, 5.057, 5.502], [6.261, 0.726, 5.502], [5.011, 2.892, 5.502], [3.761, 5.057, 5.502], [0.01, 1.448, 5.5], [-1.24, 3.614, 5.5], [-2.49, 5.779, 5.5], [2.511, 1.448, 5.5], [1.26, 3.614, 5.5], [0.01, 5.779, 5.5], [5.011, 1.448, 5.5], [3.761, 3.614, 5.5], [2.511, 5.779, 5.5], [0.0, 1.444, 8.813], [-1.25, 3.609, 8.813], [-2.5, 5.775, 8.813], [2.5, 1.444, 8.813], [1.25, 3.609, 8.813], [-0.0, 5.775, 8.813], [5.001, 1.444, 8.813], [3.751, 3.609, 8.813], [2.5, 5.775, 8.813], [1.25, 0.722, 8.813], [0.0, 2.887, 8.813], [-1.25, 5.053, 8.813], [3.751, 0.722, 8.813], [2.5, 2.887, 8.813], [1.25, 5.053, 8.813], [6.251, 0.722, 8.813], [5.001, 2.887, 8.813], [3.751, 5.053, 8.813], [1.25, 0.727, 12.356], [-0.001, 2.892, 12.351], [-1.251, 5.058, 12.352], [3.75, 0.727, 12.349], [2.5, 2.892, 12.35], [1.25, 5.058, 12.347], [6.25, 0.727, 12.351], [5.0, 2.892, 12.351], [3.75, 5.058, 12.354], [-0.001, 1.449, 12.353], [-1.251, 3.614, 12.35], [-2.502, 5.78, 12.356], [2.499, 1.449, 12.35], [1.249, 3.614, 12.345], [-0.001, 5.78, 12.346], [5.0, 1.449, 12.347], [3.75, 3.614, 12.35], [2.499, 5.78, 12.348], [0.01, 1.442, 16.095], [-1.238, 3.607, 16.064], [-2.488, 5.77, 16.093], [2.514, 1.443, 16.104], [1.261, 3.608, 16.096], [0.013, 5.772, 16.093], [5.014, 1.442, 16.079], [3.764, 3.607, 16.08], [2.513, 5.772, 16.096], [1.263, 0.719, 16.105], [0.01, 2.884, 16.061], [-1.237, 5.05, 16.056], [3.763, 0.722, 16.077], [2.512, 2.886, 16.079], [1.262, 5.051, 16.067], [6.263, 0.72, 16.064], [5.014, 2.886, 16.043], [3.765, 5.05, 16.064], [1.892, 3.295, 19.003], [-0.785, 2.371, 19.021], [4.033, 1.432, 19.011], [-0.26, 5.151, 19.006], [4.56, 4.221, 19.017], [-2.401, 7.008, 18.992], [2.42, 6.081, 18.999], [3.496, 2.979, 21.199], [0.821, 2.054, 21.199], [5.639, 1.127, 21.197], [1.351, 4.838, 21.189], [-1.33, 3.912, 21.201], [-0.798, 6.693, 21.196], [4.029, 5.771, 21.194], [5.104, 2.672, 23.363], [2.425, 1.744, 23.363], [-0.254, 0.816, 23.363], [2.961, 4.528, 23.363], [0.282, 3.6, 23.363], [0.817, 6.385, 23.363], [-1.862, 5.456, 23.363], [1.889, 3.291, 25.61], [-0.79, 2.363, 25.61], [4.032, 1.435, 25.61], [-0.254, 5.147, 25.61], [4.568, 4.219, 25.61], [-2.398, 7.003, 25.61], [2.425, 6.075, 25.61]]}, "structure_relaxed_by_DFT": {"cell_angstrom": [[7.502, 0.0, 0.0], [-3.751, 6.497, 0.0], [0.0, 0.0, 31.11]], "elements": ["B", "B", "B", "B", "B", "B", "B", "B", "B", "N", "N", "N", "N", "N", "N", "N", "N", "N", "B", "B", "B", "B", "B", "B", "B", "B", "B", "N", "N", "N", "N", "N", "N", "N", "N", "N", "B", "B", "B", "B", "B", "B", "B", "B", "B", "N", "N", "N", "N", "N", "N", "N", "N", "N", "B", "B", "B", "B", "B", "B", "B", "B", "B", "N", "N", "N", "N", "N", "N", "N", "N", "N", "Pd", "Pd", "Pd", "Pd", "Pd", "Pd", "Pd", "Pd", "Pd", "Pd", "Pd", "Pd", "Pd", "Pd", "Pd", "Pd", "Pd", "Pd", "Pd", "Pd", "Pd", "Pd", "Pd", "Pd", "Pd", "Pd", "Pd", "Pd"], "positions_angstrom": [[1.26, 0.726, 5.502], [0.01, 2.892, 5.502], [-1.24, 5.057, 5.502], [3.761, 0.726, 5.502], [2.511, 2.892, 5.502], [1.26, 5.057, 5.502], [6.261, 0.726, 5.502], [5.011, 2.892, 5.502], [3.761, 5.057, 5.502], [0.01, 1.448, 5.5], [-1.24, 3.614, 5.5], [-2.49, 5.779, 5.5], [2.511, 1.448, 5.5], [1.26, 3.614, 5.5], [0.01, 5.779, 5.5], [5.011, 1.448, 5.5], [3.761, 3.614, 5.5], [2.511, 5.779, 5.5], [0.0, 1.444, 8.813], [-1.25, 3.609, 8.813], [-2.5, 5.775, 8.813], [2.5, 1.444, 8.813], [1.25, 3.609, 8.813], [0.0, 5.775, 8.813], [5.001, 1.444, 8.813], [3.751, 3.609, 8.813], [2.5, 5.775, 8.813], [1.25, 0.722, 8.813], [0.0, 2.887, 8.813], [-1.25, 5.053, 8.813], [3.751, 0.722, 8.813], [2.5, 2.887, 8.813], [1.25, 5.053, 8.813], [6.251, 0.722, 8.813], [5.001, 2.887, 8.813], [3.751, 5.053, 8.813], [1.255, 0.722, 12.221], [0.004, 2.887, 12.22], [-1.246, 5.053, 12.22], [3.755, 0.722, 12.22], [2.505, 2.887, 12.22], [1.255, 5.053, 12.219], [6.256, 0.722, 12.22], [5.006, 2.887, 12.22], [3.755, 5.053, 12.22], [0.004, 1.444, 12.222], [-1.246, 3.609, 12.22], [-2.496, 5.775, 12.222], [2.505, 1.444, 12.223], [1.255, 3.609, 12.22], [0.004, 5.774, 12.22], [5.006, 1.444, 12.22], [3.755, 3.609, 12.221], [2.505, 5.774, 12.22], [0.005, 1.443, 15.608], [-1.244, 3.608, 15.577], [-2.492, 5.771, 15.607], [2.509, 1.444, 15.622], [1.256, 3.61, 15.598], [0.008, 5.774, 15.597], [5.009, 1.444, 15.586], [3.759, 3.609, 15.586], [2.508, 5.773, 15.592], [1.258, 0.72, 15.629], [0.006, 2.886, 15.578], [-1.242, 5.052, 15.577], [3.759, 0.723, 15.595], [2.507, 2.888, 15.596], [1.257, 5.052, 15.57], [6.258, 0.721, 15.575], [5.008, 2.887, 15.557], [3.759, 5.052, 15.574], [1.893, 3.297, 18.54], [-0.788, 2.367, 18.554], [4.037, 1.434, 18.545], [-0.251, 5.15, 18.55], [4.568, 4.222, 18.557], [-2.398, 7.007, 18.52], [2.425, 6.076, 18.55], [3.499, 2.984, 20.743], [0.822, 2.055, 20.74], [5.638, 1.131, 20.744], [1.355, 4.839, 20.741], [-1.325, 3.913, 20.746], [-0.796, 6.697, 20.739], [4.036, 5.777, 20.74], [5.101, 2.675, 22.895], [2.422, 1.747, 22.895], [-0.257, 0.819, 22.895], [2.958, 4.531, 22.895], [0.278, 3.603, 22.895], [0.814, 6.387, 22.895], [-1.865, 5.459, 22.895], [1.886, 3.294, 25.142], [-0.793, 2.366, 25.142], [4.029, 1.437, 25.142], [-0.257, 5.15, 25.142], [4.565, 4.222, 25.142], [-2.401, 7.006, 25.142], [2.422, 6.078, 25.142]]}, "notes_on_the_results": {"known_limit": "The work to part is the strained film's, while the metal's surface energy is the unstrained one. The contact angle, the cap on the work of adhesion and any interface energy therefore mix the two, and may be biased where the strain changes the film's area by over 5%, as it does in this cell. The size of that bias wasn't calculated. ", "warnings": ["The ceramic's top, from which the height is taken, is at its highest N, and 0.24 Å above the bare face's. Of the atoms in its outer 1 Å, 9 of 9 N have risen by 0.17 to 0.24 Å and 9 of 9 B have risen by 0.19 to 0.23 Å.", "The ceramic itself would cleave for less than the work of adhesion, at 0.40 J/m²."]}, "run_times": ["search of a film's placings with PET-MAD (100 atoms): 68 s on 16 vCPUs (AMD EPYC).", "r²SCAN+rVV10 relaxation of a slab, 5 runs (28 to 100 atoms): 32 to 329 s each on 16 vCPUs (AMD EPYC).", "r²SCAN+rVV10 levels of a slab (100 atoms): 46 s on 16 vCPUs (AMD EPYC)."]}